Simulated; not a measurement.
{"formula": "CsNaGa2Cl8", "space_group": "R-3", "property": "refractive index and optical absorption", "method": {"name": "r²SCAN+rVV10 by independent particles, moved to HSE06's gap, without excitons, local fields, phonons or spin–orbit coupling", "program": "dft", "known_error": "In our tests on 54 crystals with direct gaps over 1.2 eV, it missed the refractive index measured below the gap by 3% on average, while Abbe numbers were about a quarter too high, and absorption near the edge was often only half the measured."}, "notes": ["The onsets rest on HSE06's gap, which is too narrow in such halides, and leave out excitons, which lower a real edge and so take back part of that error. In our tests on five, that gap lay from 1.5 eV under the measured edge of absorption to 0.3 above it.", "The remaining notes are on the crystal's structure and ground state.", "The gap of a halide in r²SCAN+rVV10 is typically 25 to 35% too narrow, by our tests."], "values": {"refractive_index_at_long_wavelengths": 1.68, "electronic_permittivity": 2.82, "refractive_index_at_589_nm": 1.7, "birefringence_at_long_wavelengths": 0.008, "birefringence_at_589_nm": 0.008, "abbe_number": 46, "onset_of_direct_absorption_at_1_per_μm_eV": 6.16, "onset_above_band_gap_eV": 0.03, "onset_of_direct_absorption_at_10_per_μm_eV": 6.56, "direct_absorption_at_589_nm_per_μm": 0, "efficiency_of_an_ideal_solar_cell_0.5_μm_thick_by_direct_absorption_percent": 0.0}, "structure": {"cell": {"a": 6.439, "c": 27.557}, "sites": [["Cs", "3a", 0, 0, 0], ["Na", "3b", 0, 0, 0.5], ["Ga", "6c", 0, 0, 0.25], ["Cl", "6c", 0, 0, 0.3293], ["Cl", "18f", 0.0015, 0.3541, 0.4413]], "relaxed_in": "r²SCAN+rVV10", "starting_structure": "a calculated one from the Alexandria database"}, "ground_state": {"method": "r²SCAN+rVV10", "program": "dft", "energy_above_hull_meV_per_atom": 0, "magnetic_order": "none"}, "notes_on_the_results": {"notes": ["Every transition is moved up by 0.89 eV, which makes the least direct gap 6.13 eV, as in HSE06. That is also its band gap.", "The transition across r²SCAN+rVV10's least direct gap, at Γ, is allowed: its Kane energy 2|p|²/m is 2.47 eV, as a mean over polarisations (3.7 across c and 0.00 along c). That is summed over the 2 transitions within about 0.03 eV of the lowest. Another strong transition lies only 0.08 eV higher, and isn't counted.", "The polarisations' onsets lie close together: their spread, from where one reaches 1 per μm to where all do, is 0.07 eV.", "Up to 13 eV, the mean ε₂, smoothed by 0.1 eV, has peaks of 1.8 at 7.5 eV, 5.8 at 9.3 eV and 4.0 at 11.7 eV."]}, "run_times": {"this_property": ["HSE06 single point with band energies (12 atoms, 25 k-points, bands at 4 k-points): 37 s on 16 vCPUs (Intel Xeon).", "r²SCAN+rVV10 single point with independent-particle optics (12 atoms, 49 k-points, 110 bands, k·p interpolation between the k-points): 20 s on 4 vCPUs (AMD EPYC).", "r²SCAN+rVV10 single point with independent-particle optics (12 atoms, 49 k-points, 1 k-point for the optics, 33 empty bands): 29 s on 4 vCPUs (Intel Xeon).", "Together these used 13 vCPU-minutes."]}}